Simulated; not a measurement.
{"formula": "MgHf2Co2", "space_group": "P4/mbm", "property": "electric field gradients and quadrupole couplings", "method": {"name": "r²SCAN", "program": "dft", "known_error": "In our tests on 74 crystals, none a known magnet or with a U, 83 quadrupole couplings lay typically 10% from the measured ones, but small ones can be far off, and in four salts with nearly degenerate d orbitals Fe's Mössbauer splittings were mostly 1.6 to 3 times too large."}, "notes": ["The gradients are for atoms at rest. Vzz is the tensor's principal value of largest size. A coupling is the size of eQVzz/h, for the isotope's tabulated quadrupole moment Q (Stone, IAEA, INDC(NDS)-0833, 2021).", "Spin–orbit coupling is left out, which can move the gradients at and beside Hf. In our tests it moved some heavy elements' by next to nothing, and Bi's in Bi₂Se₃ by over half.", "The gradients are those of the magnetic state, whose order, uneven filling of the orbitals or slight distortion can give a site a gradient or an asymmetry that the structure's symmetry forbids. Where it makes a site's atoms differ, the largest is given. An NQR line leaves out the hyperfine field of that order, which would split it.", "The remaining notes are on the crystal's structure and ground state.", "r²SCAN puts the magnetic metals Cr, Fe and Co too low in energy beside many of their compounds, so one that has been made can seem unstable, most of all where that element is among its competing phases.", "r²SCAN can give a metal moments that are too large, or that the real one lacks, and can choose the wrong order."], "caution": "Some of these results are doubtful; see the notes after them.", "structure": {"cell": {"a": 7.294, "c": 3.133}, "sites": [["Mg", "2a", 0, 0, 0], ["Hf", "4h", 0.1565, 0.6565, 0.5], ["Co", "4g", 0.3631, 0.8631, 0]], "relaxed_in": "r²SCAN", "starting_structure": "a calculated one from the Alexandria database"}, "values": {"sites": {"Mg": {"Vzz_1e21_V_per_m2": 2.72, "asymmetry": 0.0, "isotope": "25Mg", "quadrupole_coupling_size_MHz": 13.1, "highest_NQR_line_MHz": 3.93}, "Hf": {"Vzz_1e21_V_per_m2": 15.3, "asymmetry": 0.03, "isotope": "177Hf", "quadrupole_coupling_size_MHz": 1246, "highest_NQR_line_MHz": 267}, "Co": {"Vzz_1e21_V_per_m2": 3.89, "asymmetry": 0.1, "Vzz_axis": "along c", "isotope": "59Co", "quadrupole_coupling_size_MHz": 39.5, "highest_NQR_line_MHz": 8.46}}}, "ground_state": {"method": "r²SCAN", "program": "dft", "energy_above_hull_meV_per_atom": 172, "magnetic_order": "antiferromagnetic"}, "notes_on_the_results": {"notes": ["By Löwdin's projections, Co's d orbitals hold 7.93 electrons, and dxy + dx²−y² − (dxz + dyz)/2 − dz² is +0.11, with z along the axis of Vzz. These counts move charge from anions to cations, so they compare only between sites with like neighbours, and to about 0.03 electron. A positive imbalance makes Vzz more positive, but uneven p orbitals, which aren't counted, often outweigh it.", "At Mg and Hf, a coarser mesh of k-points may change the gradient by up to a quarter, or by 0.04 × 10²¹ V/m² where it is small."]}, "run_times": {"this_property": ["r²SCAN single point with electric field gradients, 2 runs (10 atoms, spin-polarised): 2.2 min (1,100 k-points) and 3.8 min (2,304 k-points) on 16 vCPUs (Intel Xeon).", "r²SCAN single point (10 atoms, 500 k-points, spin-polarised): 65 s on 16 vCPUs (Intel Xeon).", "Together these used 1.9 vCPU-hours."]}}